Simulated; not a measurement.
{"formula": "Zr6CoIn2", "space_group": "P-62m", "property": "pair of antisites", "of": {"defect": "In and Zr on each other's sites", "charge": 0}, "method": {"name": "r²SCAN supercell, relaxed in a fixed cell", "program": "dft", "known_error": "It wasn't checked against measurement; in our tests larger cells changed it by up to 0.52 eV, and may change it by more where the two atoms aren't neighbours or leave their sites."}, "notes": ["Two nearby atoms of unlike elements, from among Co, In and Zr, were exchanged in a ferromagnetic supercell of 54 atoms that repeats every 10.6 Å, and all atoms were relaxed in the fixed cell.", "An element's sites are numbered in the order in which the structure lists them.", "The remaining notes are on the crystal's structure and ground state.", "r²SCAN puts the magnetic metals Cr, Fe and Co too low in energy beside many of their compounds, so one that has been made can seem unstable, most of all where that element is among its competing phases."], "caution": "The crystal's structure or ground state is in some doubt; see the notes after the results.", "values": {"energy_to_exchange_two_nearby_atoms_eV": 0.83}, "structure": {"cell": {"a": 8.125, "c": 3.394}, "sites": [["Zr", "3f", 0.3899, 0, 0], ["Zr", "3g", 0.7607, 0, 0.5], ["Co", "1a", 0, 0, 0], ["In", "2d", "1/3", "2/3", 0.5]], "relaxed_in": "r²SCAN", "starting_structure": "a calculated one from the Materials Cloud three-dimensional crystals database, as copied in the data set Massive Atomic Diversity"}, "ground_state": {"method": "r²SCAN", "program": "dft", "energy_above_hull_meV_per_atom": 23, "magnetic_order": "ferromagnetic", "kind_of_order_is_decided_in_this_method": false}, "notes_on_the_results": {"notes": ["The cheapest pair is In–Zr2 (3.16 Å), whose exchange takes 0.83 eV.", "The mean distance to the atoms that were nearest to each site goes from 3.07 to 3.07 Å with Zr on In's site (8 Zr and 1 In, which end at 3.01 to 3.17 Å) and from 2.58 to 2.76 Å with In on Zr2's site (2 Co).", "It changes the crystal's net moment by −4.98 μB.", "A learned potential (PET-OMat) gave DFT its first guesses, and found no other low minimum by pushing the atoms around this pair, leaving aside any in which it goes back. Also relaxed: In–Zr1 (3.03 Å), 0.15 eV higher; Co–Zr2 (2.58 Å), 1.64 eV higher; Co–Zr2 (5.45 Å), 2.37 eV higher. Part of that comparison is only on the relaxation's coarser k-points. Further pairs were relaxed only with that potential, which puts Co–In (4.99 Å) and Co–Zr1 (3.17 Å) higher, though it can misrank them.", "The remaining notes are on the crystal's structure and ground state.", "The magnetic order is undecided, since a rougher run with opposed spins, which are slight within the atomic spheres, ended near or below parallel spins and wasn't followed up. DFT often gives a metal weak moments that the real one lacks, so this one's may not be real."]}, "run_times": {"this_property": ["The learned potential PET-OMat, relaxations of a supercell with an antisite pair, 2 runs (54 atoms): 40 s (5 defect positions) and 43 s (1 defect position) on 16 vCPUs (AMD EPYC).", "r²SCAN relaxation in a fixed cell (54 atoms, 3×3×3 k-mesh, spin-polarised, 6 steps): 19 s on one H100 GPU.", "r²SCAN relaxation in a fixed cell, 5 runs (54 atoms, 3×3×3 k-mesh, spin-polarised): from 3.0 min (5 steps) to 23 min (12 steps) on 16 vCPUs (AMD EPYC), summing to 45 min.", "r²SCAN single point, 9 runs (54 atoms, 3×3×3 k-mesh, spin-polarised): 4.9 to 8.0 min each on 16 vCPUs, summing to 56 min.", "r²SCAN single point, 5 runs (spin-polarised): from 21 s (9 atoms, 162 k-points) to 77 min (54 atoms, 3×3×3 k-mesh) on 4 vCPUs, summing to 1.7 h.", "r²SCAN single point, 2 runs (54 atoms, 112 k-points, spin-polarised): 25 to 29 s each on one H100 GPU.", "Together these used 34 vCPU-hours and 73 s of an H100.", "Its runs, timed or not, include those on the perfect crystal."]}}